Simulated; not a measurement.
{"formula": "FeAsS", "space_group": "P2_1/c", "property": "refractive index and optical absorption", "method": {"name": "r²SCAN by independent particles, moved to HSE06's gap, without excitons, local fields, phonons or spin–orbit coupling", "program": "dft", "known_error": "In our tests on 54 crystals with direct gaps over 1.2 eV, it missed the refractive index measured below the gap by 3% on average, while Abbe numbers were about a quarter too high, and absorption near the edge was often only half the measured."}, "notes": ["The onsets share the error of HSE06's gap. In our tests on eight compounds of Cr, Fe, Co or Ni without moments, HSE06's gap was always wider than the measured one, by 0.5 to 2.3 eV, about as much as it lay above plain r²SCAN's."], "caution": "Some of these results are doubtful; see the notes after them.", "structure": {"cell": {"a": 5.697, "b": 5.643, "c": 5.715, "beta": 111.72}, "sites": [["Fe", "4e", 0.2126, 0.0087, 0.2038], ["As", "4e", 0.3527, 0.6304, 0.1288], ["S", "4e", 0.1524, 0.1304, 0.8225]], "relaxed_in": "r²SCAN", "starting_structure": "a measured one from the Crystallography Open Database"}, "values": {"refractive_index_at_long_wavelengths": 4.16, "electronic_permittivity": 17.3, "refractive_index_at_589_nm": 5.12, "refractive_index_at_589_nm_by_polarisation": {"along b": 4.68, "at 3° from c": 5.26, "nearly perpendicular to the bc plane": 5.39}, "birefringence_at_long_wavelengths": 0.079, "birefringence_at_589_nm": 0.71, "abbe_number": null, "onset_of_direct_absorption_at_1_per_μm_eV": 1.65, "onset_above_band_gap_eV": 0.37, "onset_of_direct_absorption_at_10_per_μm_eV": 1.75, "direct_absorption_at_589_nm_per_μm": 16, "efficiency_of_an_ideal_solar_cell_0.5_μm_thick_by_direct_absorption_percent": 21.6}, "ground_state": {"method": "r²SCAN", "program": "dft", "energy_above_hull_meV_per_atom": 5, "magnetic_order": "none"}, "notes_on_the_results": {"notes": ["Every transition is moved up by 0.65 eV, which makes the least direct gap 1.65 eV, as in HSE06. The band gap in HSE06 is 1.28 eV, and without phonons nothing is absorbed between the two.", "The transition across r²SCAN's least direct gap, at Γ, is weak: its Kane energy 2|p|²/m is 0.25 eV, as a mean over polarisations. The first transition at that point whose mean Kane energy is 1 eV or more lies 1.31 eV higher.", "The polarisations' onsets lie close together: their spread, from where one reaches 1 per μm to where all do, is 0.07 eV.", "Up to 9 eV, the mean ε₂, smoothed, has a peak of 25 at 4.1 eV.", "Light of 589 nm lies above the direct gap, so the index there is the real part of a complex one, which we haven't tested and which can change fast with the wavelength. The mean index rises by 0.1867 from 656 to 486 nm, for an Abbe number of 22.1, which doesn't count, since the crystal absorbs at or near those wavelengths.", "Sunlight (AM1.5G) offers 36.3 mA/cm² above the band gap of 1.28 eV, of which a film 500 nm thick on a mirror, with no reflection at its front, absorbs 24.1. With only the radiative loss of a perfect absorber with that gap, a film's efficiency would be 21.6%. That counts only direct absorption. With so indirect a gap a real film also absorbs with a phonon's help, as silicon does, and could be far more efficient.", "If this gap lies between the filled and the empty d levels of Fe, HSE06 may overstate it, since in pyrite it sets such levels over 1 eV farther apart than GW does (Zhang and Jiang, 2021, Front. Chem. 9, 747972). The onsets would then be too high, and the index too low.", "The remaining notes are on the crystal's structure and ground state.", "At its size, the gap in r²SCAN is typically 20 to 40% too narrow, by our tests, and can be under half the real one."]}, "run_times": {"this_property": ["HSE06 single point with band energies (12 atoms, 96 k-points, bands at 7 k-points): 1.8 min on 16 vCPUs (AMD EPYC).", "HSE06 single point (12 atoms, 96 k-points): 59 s on 16 vCPUs (AMD EPYC).", "r²SCAN single point with independent-particle optics, 2 runs (12 atoms, 180 k-points): 31 s (1 k-point for the optics, 37 empty bands) and 14 min (57 empty bands) on 4 vCPUs (Intel Xeon).", "Together these used 1.7 vCPU-hours."]}}